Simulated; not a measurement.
{"formula": "Ac2O2(O2)", "space_group": "C2/m", "property": "orbital make-up of the electronic states", "method": {"name": "r²SCAN, with Löwdin's projections of the states", "program": "our DFT code", "known_error": "In our tests on 61 crystals, our DFT code and VASP agreed within 0.05 eV on a centre and 1 point on a share nine times in ten, but another choice of orbitals often changes a share by 10 to 60% of itself, and typically moves a centre by 0.1 eV, or by 0.3 for an early metal's d and 0.7 for a metal's p."}, "notes": ["Our DFT code projects the states on free atoms' orbitals, made orthogonal by Löwdin's method, and our own script averages over energy, so counts and shares are approximate.", "A shell's centre is the mean energy of the middle 80% of its filled states, over all its element's atoms, and its marks are the means around their 10% and 90% points. Its count includes its share of the bonds, so a formally empty shell has one too.", "What a shell has below the lowest energy that is counted, as in the 2s bands of N, O and F, is left out, so its count can be short.", "Energies are from the valence-band top, and states are counted down to −12 eV. A shell may have gaps between its marks, so its centre is a mean and needn't be a level. Weight in a distant band can pull a mark far out, and the centre too.", "The shares of the highest filled and the lowest empty state are means over any states that are degenerate with them. Those within 0.3 eV can differ, since a flatter band nearby can outweigh that state.", "The rest of the states lies in shells that aren't named, such as most elements' outer s, or in no orbital, as between the atoms. At the lowest empty state it is so large that the named shells are a poor description. Most metals' empty p shells aren't projected on, so their neighbours' counts and shares take in part of that weight.", "The d shell of Ac is wide enough to take in part of the neighbours' states, so its weight in the filled states can be too high.", "The f shell of Ac is empty in the free atom, so its count is mixed in from other states, and its weight in the filled states depends much on the projection.", "r²SCAN puts the empty f levels of Ac too low, so their share of the lowest empty states can be too high.", "The values leave out spin–orbit coupling.", "The remaining notes are on the crystal's structure and ground state.", "The gap in r²SCAN is typically 20 to 30% too narrow, by our tests."], "structure": {"cell": {"a": 7.056, "b": 4.277, "c": 6.908, "beta": 97.45}, "sites": [["Ac", "4i", 0.1999, 0, 0.2326], ["O", "4i", 0.1545, 0, 0.863], ["O", "4i", 0.4307, 0, 0.5729]], "relaxed_in": "r²SCAN", "starting_structure": "a calculated one from the Alexandria database"}, "values": {"filled_shells": {"Ac 6d": {"electrons_per_atom": 1.1, "centre_eV": -2.08, "lower_mark_eV": -4.6, "upper_mark_eV": -0.9}, "Ac 5f": {"electrons_per_atom": 0.4, "centre_eV": -1.53, "lower_mark_eV": -4.7, "upper_mark_eV": -0.4}, "O 2p": {"electrons_per_atom": 4.5, "centre_eV": -2.0, "lower_mark_eV": -4.8, "upper_mark_eV": -0.4}}, "shares_within_0.3_eV_of_the_valence_band_top_percent": {"O 2p": 90, "Ac 5f": 3, "Ac 6d": 2, "the rest": 4}, "shares_within_0.3_eV_of_the_conduction_band_bottom_percent": {"O 2p": 42, "Ac 6d": 13, "Ac 5f": 10, "the rest": 36}, "shares_of_the_highest_filled_state_percent": {"O 2p": 91, "Ac 5f": 4, "the rest": 5}, "shares_of_the_lowest_empty_state_percent": {"O 2p": 35, "Ac 6d": 11, "Ac 5f": 10, "the rest": 44}}, "ground_state": {"method": "r²SCAN", "program": "our DFT code", "energy_above_hull_meV_per_atom": 0, "magnetic_order": "none"}, "run_times": {"this_property": ["Our DFT code, r²SCAN single point with density of states (6 atoms, 196 k-points, 1,800-point k-mesh for the density of states): 14 s on 16 vCPUs (Intel Xeon)."]}}